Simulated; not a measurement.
{"formula": "Ta2NbSe2S4", "space_group": "P3m1", "property": "a calculation that gave no result", "of": {"calculation": "magnetocrystalline anisotropy", "settings": {"functional": "r2SCAN", "self-consistent": false}}, "method": {"name": "magnetocrystalline anisotropy, for the crystal as relaxed in r²SCAN+rVV10", "program": "dft"}, "notes": ["The remaining notes are on the crystal's structure and ground state.", "r²SCAN+rVV10 can give a metal moments that are too large, or that the real one lacks, and can choose the wrong order."], "caution": "The crystal's structure or ground state is in some doubt; see the notes after the results.", "structure": {"cell": {"a": 3.37, "c": 19.372}, "sites": [["Ta", "1a", 0, 0, 0], ["Ta", "1b", "1/3", "2/3", 0.3166], ["Nb", "1a", 0, 0, 0.6455], ["Se", "1b", "1/3", "2/3", 0.5576], ["Se", "1b", "1/3", "2/3", 0.7334], ["S", "1a", 0, 0, 0.2371], ["S", "1a", 0, 0, 0.3963], ["S", "1b", "1/3", "2/3", 0.0796], ["S", "1b", "1/3", "2/3", 0.9203]], "relaxed_in": "r²SCAN+rVV10", "starting_structure": "a calculated one from the Alexandria database"}, "ground_state": {"method": "r²SCAN+rVV10", "program": "dft", "energy_above_hull_meV_per_atom": 22, "magnetic_order": "ferromagnetic", "kind_of_order_is_decided_in_this_method": false}, "notes_on_the_results": {"notes": ["The anisotropy is not settled, since the spins' response to spin–orbit coupling could not be solved.", "The remaining notes are on the crystal's structure and ground state.", "The magnetic order is undecided, since the lowest states are too close to rank with confidence."]}, "run_times": {"this_calculation": ["r²SCAN single point with force-theorem magnetic anisotropy, stopped by an error (9 atoms, 242 k-points, spin-polarised): 50 s on 16 vCPUs (Intel Xeon)."]}}